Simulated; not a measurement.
{"defect": "a vacancy of O", "place": "0.6 Å into the amorphous SiO₂ from interface 1, Si₃N₄ under SiO₂", "stack": "SiO₂ on Si₃N₄ (model 2)", "series": ["the O vacancy in a stack of SiO₂ on Si₃N₄ (model 2), by its depth at interface 1, Si₃N₄ under SiO₂"], "model": "The clean cell has 264 atoms and is 11.3 × 11.3 Å in the plane. It repeats 14 Å of amorphous Si₃N₄ and 12 Å of amorphous SiO₂, with no vacuum. The two glasses are one small, fully bonded network, of about 2.8 g/cm³ in the nitride and 2.3 in the oxide. 11% of the nitride's atoms are H, which its band edges and permittivity leave out. The cell is one of 48 networks that were annealed by switching bonds under a model of springs, with 17 H atoms on chosen sorts of site. The learned potential PET-MAD relaxed the lowest, and r²SCAN chose among eight for a low energy, a clean gap and a usual density. The cell was aged until 47 anneals and pushes with PET-MAD proposed nothing that r²SCAN put 0.01 eV lower. r²SCAN then relaxed its atoms and its period. A real interface has many local structures, and this is only one.", "method": "Plane-wave PAW DFT in our DFT code, with waves that fade out about a cutoff of 510 eV and end at 561, the one k-point (¼, ¼, ¼) and 0.01 eV of Gaussian smearing. The meta-GGA r²SCAN and the screened hybrid HSE06 each relaxed all the atoms, at a fixed lattice. The learned potential PET-MAD, which knows no charge, relaxed 48 starts near this site and proposed 12 forms. Rough neutral single points, and then the relaxed states' orbitals, suggested which charges could be stable with the Fermi level between about -1.6 and 4.7 eV on HSE06's scale below. No charge past ±4 was tried, nor past ±2 in a cell that differs from the clean one only by an O atom or an added H. r²SCAN relaxed the likeliest forms, and some that were built by rule, with the charge +2, +1, 0, −1 or −2. In each charge that it held, it also relaxed any new form among the lowest two that another learned potential found from those forms and 32 or more distortions. That search had two rounds, whose starts and forms are counted together, repeats included. The second had more and other distortions, and handed up to twice as many forms to r²SCAN. HSE06 relaxed the lowest of them and further starts, with the charge +2, +1, 0, −1 or −2. Each charge's lowest state was then solved again, in every functional, with a free spin and a search for lower electronic states. A charge counts only if it stays at the defect. Its periodic images are removed by this study's own solution of Komsa and Pasquarello's model, with a Gaussian charge and a fitted dipole between layers of calculated permittivity, lined up at the far atoms. As a check, HSE06 relaxed each state again in a cell of twice the area, without that search. A layer's band edges are calculated apart, in the same functional on a k-mesh, and lined up by the potential at its inner atoms. They are the bulk material's, and lack a thin layer's confinement, though a monolayer's are those of the lone sheet. A crystal's have r²SCAN's shift from spin–orbit coupling, which nothing else has, and a glass's lie in the tails of its bands. No energy has vibrations or temperature.", "known_errors": "Against 10 measured levels of dangling bonds at Si and SiC under SiO₂, HSE06 was 0.58 eV off on average (28% of the gap). That failed our check, as it did no better between like cases than predicting no change. On Si its +1/0 levels were on average 0.31 eV too low (28%), and its 0/−1 levels 0.13 eV too high (12%). On SiC those of a C adatom over a second-layer C, which may not be the measured centre, were 2.01 eV too high (62%). Against 46 measured levels of main-group defects in bulk crystals, placed in the middle of such stacks' channels, HSE06 gave a value for 43, and was 0.13 eV off on average (7% of the gap). That missed our marks, but beat predicting no change between like cases. Against 24 measured levels of transition metals placed likewise, HSE06 was 0.18 eV off on average (13% of the gap). That passed our check. Against 9 measured levels in insulators, which are less surely assigned, HSE06 gave a value for 7, and was 0.54 eV off on average (8% of the insulator's calculated gap), mostly too low. That missed our marks, but beat predicting no change between like cases. Against 36 measured valence offsets at insulators, HSE06 was 0.73 eV off on average (36% of their size), mostly too low. That missed our marks, but beat predicting no change between like cases. HSE06's isotropic hyperfine couplings were a median of 22% from 9 measured ones. That missed our marks, but beat predicting no change between like cases. This stack's HSE06 barrier for holes from amorphous Si₃N₄ into amorphous SiO₂, as a mean over its interfaces, is 0.03 eV (1%) over one laboratory's measurement. At the nitride's K centre (a dangling bond on Si with three N behind it), HSE06 had the neutral's spin on that Si, as measured, at 6 of 6 sites, and the measured negative U at 2 of 6 sites (with no value at 1). The mean of its two levels was 1.22 eV too low (27% of the gap). This is no independent check. A 4×4 k-mesh moved r²SCAN's formation energies of seven defects by up to 0.03 eV (about 1%) in a stack on Si that is 12 Å wide, and a Si vacancy's by 0.18 eV (about 5%) in one of 11 Å. The search for forms had one round unless the method says two, and it can miss a lower one, above all in a glass. After one round, a harder search put some charge over 0.1 eV lower in r²SCAN in 18 of 70 random defects, by 0.55 eV on average (19% of those formation energies) and up to 1.3. After two, a third round did so in 8 of 50 others, by 0.47 eV on average (23% of those formation energies) and up to 1.0. A state with fewer than two unpaired electrons had our DFT code's light search for lower electronic states, and its standard one lowered none of 180 such states. In 139 defects, VASP's r²SCAN levels on the same structures differed by 0.02 eV on average (0.8% of the first layer's HSE06 gap).", "notes": ["The defect may have further levels in its own layer's wider gap, since a charge whose orbital lies in the bands of amorphous Si₃N₄ can't be kept on it here.", "At a level outside the gap of amorphous Si₃N₄, one of the two charges would in time give its carrier to those bands. It stays at the defect here, since this thin cell's gap is wider or its own atoms hold it."], "conventions": "Edges, levels and orbitals count from each functional's own valence edge of amorphous Si₃N₄, where that layer comes nearest to the defect. A formation energy has the Fermi level there, and exchanges atoms with O₂ molecules. Atoms keep their numbers in the clean stack. The near atoms' places count from the defect's centre, with z across the layers. Each is at its periodic image nearest that, so a bond may cross the cell's edge. An IAO charge is an atom's charge in our DFT code's intrinsic atomic orbitals. A distortion includes any shift of whole layers against each other, which so small a cell can exaggerate.", "the_site_in_the_clean_stack_in_HSE06": {"atoms": [{"atom": "O213", "bonds_angstrom": ["Si 1.630", "Si 1.634"], "bond_angles_degrees": [122.7], "iao_charge": -0.89}], "distances_between_its_neighbours_angstrom": [2.86]}, "band_edges_eV": {"HSE06": {"amorphous Si₃N₄": {"valence": 0.0, "conduction": 4.44}, "amorphous SiO₂": {"valence": -2.74, "conduction": 4.73}}, "HISS": {"amorphous Si₃N₄": {"valence": 0.0, "conduction": 5.27}, "amorphous SiO₂": {"valence": -2.95, "conduction": 5.59}}, "TASK": {"amorphous Si₃N₄": {"valence": 0.0, "conduction": 4.51}, "amorphous SiO₂": {"valence": -2.67, "conduction": 5.83}}, "r²SCAN": {"amorphous Si₃N₄": {"valence": 0.0, "conduction": 3.55}, "amorphous SiO₂": {"valence": -2.5, "conduction": 3.86}}}, "lowest held charges as the Fermi level rises through the gap of amorphous Si₃N₄": {"HSE06": ["+2", "0", "−1"], "HISS": ["+2", "0", "−1"], "TASK": ["+2", "+1", "0", "−1"], "r²SCAN": ["+2", "0", "−1"]}, "charge_transition_levels": [{"charges": "+2/+1", "eV": {"HSE06": 0.83, "HISS": 1.2, "TASK": 0.33, "r²SCAN": 0.12}, "against amorphous Si₃N₄": {"in the gap": ["HSE06", "HISS", "TASK", "r²SCAN"]}, "in_HSE06": {"both_charges_can_be_the_lowest": false, "mass_weighted_distortion_angstrom_root_u": 3.8, "from the edges of amorphous Si₃N₄, eV": {"over_valence": 0.83, "under_conduction": 3.61}, "from the edges of amorphous SiO₂, eV": {"over_valence": 3.57, "under_conduction": 3.9}, "at the fixed atoms of charge +2": {"vertical_level_eV": 3.72, "relaxation_energy_eV": 2.89}, "eV in a cell of twice the area": 0.97}}, {"charges": "+2/0", "eV": {"HSE06": 0.73, "HISS": 1.17, "TASK": 0.41, "r²SCAN": 0.1}, "against amorphous Si₃N₄": {"in the gap": ["HSE06", "HISS", "TASK", "r²SCAN"]}, "in_HSE06": {"both_charges_can_be_the_lowest": true, "mass_weighted_distortion_angstrom_root_u": 12.9, "note": "The two charges differ in their bonds, so the distortion and any relaxation energy include that rebonding, which may have a barrier.", "from the edges of amorphous Si₃N₄, eV": {"over_valence": 0.73, "under_conduction": 3.71}, "from the edges of amorphous SiO₂, eV": {"over_valence": 3.48, "under_conduction": 4.0}, "eV in a cell of twice the area": 0.76}}, {"charges": "+1/0", "eV": {"HSE06": 0.64, "HISS": 1.14, "TASK": 0.49, "r²SCAN": 0.08}, "against amorphous Si₃N₄": {"in the gap": ["HSE06", "HISS", "TASK", "r²SCAN"]}, "in_HSE06": {"both_charges_can_be_the_lowest": false, "mass_weighted_distortion_angstrom_root_u": 11.5, "note": "The two charges differ in their bonds, so the distortion and any relaxation energy include that rebonding, which may have a barrier.", "from the edges of amorphous Si₃N₄, eV": {"over_valence": 0.64, "under_conduction": 3.81}, "from the edges of amorphous SiO₂, eV": {"over_valence": 3.38, "under_conduction": 4.09}, "at the fixed atoms of charge +1": {"vertical_level_eV": 3.81, "relaxation_energy_eV": 3.17}, "eV in a cell of twice the area": 0.55}}, {"charges": "0/−1", "eV": {"HSE06": 3.41, "HISS": 3.99, "TASK": 3.12, "r²SCAN": 2.71}, "against amorphous Si₃N₄": {"in the gap": ["HSE06", "HISS", "TASK", "r²SCAN"]}, "in_HSE06": {"both_charges_can_be_the_lowest": true, "mass_weighted_distortion_angstrom_root_u": 3.4, "from the edges of amorphous Si₃N₄, eV": {"over_valence": 3.41, "under_conduction": 1.03}, "from the edges of amorphous SiO₂, eV": {"over_valence": 6.15, "under_conduction": 1.32}, "at the fixed atoms of charge 0": {"vertical_level_eV": 4.73, "relaxation_energy_eV": 1.32}, "at the fixed atoms of charge −1": {"vertical_level_eV": 2.04, "relaxation_energy_eV": 1.37}, "eV in a cell of twice the area": 3.39}}, {"charges": "−1/−2", "eV": {"HSE06": 4.65, "HISS": 5.39, "TASK": 4.58, "r²SCAN": 4.05}, "against amorphous Si₃N₄": {"over the conduction edge": ["HSE06", "HISS", "TASK", "r²SCAN"]}, "in_HSE06": {"both_charges_can_be_the_lowest": true, "mass_weighted_distortion_angstrom_root_u": 3.8, "note": "The two charges differ in their bonds, so the distortion and any relaxation energy include that rebonding, which may have a barrier.", "from the edges of amorphous Si₃N₄, eV": {"over_valence": 4.65, "under_conduction": -0.21}, "from the edges of amorphous SiO₂, eV": {"over_valence": 7.39, "under_conduction": 0.08}, "at the fixed atoms of charge −2": {"vertical_level_eV": 3.4, "relaxation_energy_eV": 1.25}, "eV in a cell of twice the area": 4.6}}], "U = E(q+1) + E(q−1) − 2E(q), in eV, by q": {"+1": {"HSE06": -0.19, "HISS": -0.06, "TASK": 0.16, "r²SCAN": -0.04}, "0": {"HSE06": 2.77, "HISS": 2.84, "TASK": 2.62, "r²SCAN": 2.63}, "−1": {"HSE06": 1.24, "HISS": 1.4, "TASK": 1.46, "r²SCAN": 1.34}}, "charge_states": [{"charge": "+2", "formation_energy_eV": {"HSE06": 4.1, "HISS": 3.66, "r²SCAN": 5.52}, "in_HSE06": {"net_spin_moment_mu_B": 0, "atoms": [{"atom": "Si187", "bonds_angstrom": {"O210": 1.571, "O196": 1.635, "O219": 1.65, "O225": 1.655}, "bond_angles_degrees": [91.8, 103.1, 111.0, 111.4, 117.5, 118.7], "iao_charge": 1.8, "iao_charge_in_the_clean_stack": 1.81}, {"atom": "Si190", "bonds_angstrom": {"O252": 1.545, "O249": 1.567, "N47": 1.64}, "bond_angles_degrees": [118.3, 119.2, 122.4], "iao_charge": 1.75, "iao_charge_in_the_clean_stack": 1.73}, {"atom": "Si124", "bonds_angstrom": {"N62": 1.682, "N64": 1.704, "N41": 1.739, "N67": 1.878}, "bond_angles_degrees": [90.1, 95.0, 113.2, 113.9, 121.6, 125.7], "iao_charge": 1.49, "iao_charge_in_the_clean_stack": 1.55}, {"atom": "O219", "bonds_angstrom": {"Si187": 1.65, "Si158": 1.673}, "bond_angles_degrees": [84.6], "iao_charge": -0.95, "iao_charge_in_the_clean_stack": -0.91}], "distances_across_the_defect_angstrom": {"Si187–Si190": 4.07}, "new_bonds_angstrom": {"N67–Si124": 1.88, "Si187–O219": 1.65}, "broken_bonds_angstrom": {"Si124–O219": 3.96}, "largest_move_of_a_host_atom_angstrom": {"within 5 Å": 1.14, "beyond": 1.18}, "localised_orbitals": [{"eV": 3.1, "spin": "both", "filling": 0.0, "share_on_the_near_atoms": 0.81, "largest_shares": {"Si190": 0.41, "O249": 0.1, "N47": 0.09, "O252": 0.08}}], "included_correction_for_periodic_images_eV": 0.33, "near_atoms_angstrom": {"O196": [1.8, 0.23, -0.75], "Si187": [1.08, 1.65, -1.13], "O210": [-0.44, 1.65, -1.51], "Si190": [-1.49, -1.5, -1.0], "O252": [-2.3, -0.2, -1.26], "O249": [-1.49, -2.22, 0.39], "O225": [1.4, 2.81, 0.01], "O197": [-2.32, 2.12, 0.15], "N47": [-0.68, -2.19, -2.25], "Si125": [-1.81, 2.53, -1.3], "Si192": [3.47, 0.28, -0.58], "O203": [2.19, -2.56, 1.51], "O242": [-3.14, 0.38, 1.98], "H89": [2.14, -1.33, -2.86], "O219": [2.13, 2.34, -2.2], "Si140": [-2.78, 0.36, -2.74], "Si129": [-3.26, 1.89, 1.44], "Si107": [0.08, -3.74, -1.72], "Si158": [2.8, 3.05, -0.84], "N64": [-5.45, 2.43, -1.8], "N67": [-3.86, 4.05, -3.77], "N41": [5.3, 1.77, -4.19], "Si124": [-5.47, 3.18, -3.33], "N62": [4.97, 4.57, -3.72]}}, "change of HSE06's formation energy in a cell of twice the area, eV": -0.06}, {"charge": "+1", "formation_energy_eV": {"HSE06": 4.93, "HISS": 4.86, "r²SCAN": 5.64}, "in_HSE06": {"net_spin_moment_mu_B": 1, "atoms": [{"atom": "Si187", "bonds_angstrom": {"O210": 1.572, "O196": 1.633, "O219": 1.653, "O225": 1.658}, "bond_angles_degrees": [91.8, 102.2, 110.5, 110.5, 114.8, 122.6], "iao_charge": 1.79, "iao_charge_in_the_clean_stack": 1.81}, {"atom": "Si190", "bonds_angstrom": {"O252": 1.618, "O249": 1.626, "N47": 1.742}, "bond_angles_degrees": [104.8, 106.6, 107.7], "iao_charge": 1.3, "iao_charge_in_the_clean_stack": 1.73}, {"atom": "Si124", "bonds_angstrom": {"N62": 1.681, "N64": 1.7, "N41": 1.738, "N67": 1.868}, "bond_angles_degrees": [90.4, 95.0, 113.3, 113.7, 121.3, 125.7], "iao_charge": 1.49, "iao_charge_in_the_clean_stack": 1.55}, {"atom": "O219", "bonds_angstrom": {"Si187": 1.653, "Si158": 1.668}, "bond_angles_degrees": [84.6], "iao_charge": -0.95, "iao_charge_in_the_clean_stack": -0.91}], "distances_across_the_defect_angstrom": {"Si187–Si190": 3.49}, "new_bonds_angstrom": {"N67–Si124": 1.87, "Si187–O219": 1.65}, "broken_bonds_angstrom": {"Si124–O219": 3.94}, "largest_move_of_a_host_atom_angstrom": {"within 5 Å": 1.12, "beyond": 1.18}, "hirshfeld_spins": {"Si190": 0.63}, "hyperfine_couplings_MHz": [{"atom": "Si190", "isotope": "Si-29", "isotropic": -1155.7, "principal_values": [-1282.0, -1092.8, -1092.5]}, {"atom": "O249", "isotope": "O-17", "isotropic": -89.3, "principal_values": [-105.1, -82.0, -80.7]}, {"atom": "O252", "isotope": "O-17", "isotropic": -50.2, "principal_values": [-69.8, -40.8, -40.0]}, {"atom": "O196", "isotope": "O-17", "isotropic": -47.5, "principal_values": [-54.5, -44.0, -43.9]}], "localised_orbitals": [{"eV": -0.01, "spin": "up", "filling": 1.0, "share_on_the_near_atoms": 0.91, "largest_shares": {"Si190": 0.55, "N47": 0.1}}, {"eV": 3.2, "spin": "down", "filling": 0.0, "share_on_the_near_atoms": 0.88, "largest_shares": {"Si190": 0.52}}], "included_correction_for_periodic_images_eV": 0.02, "near_atoms_angstrom": {"Si190": [-0.97, -1.14, -0.85], "O196": [1.85, 0.24, -0.78], "Si187": [1.1, 1.65, -1.14], "O210": [-0.41, 1.71, -1.58], "O252": [-2.25, -0.26, -1.29], "O249": [-1.46, -2.16, 0.32], "O197": [-2.26, 2.12, 0.15], "O225": [1.42, 2.79, 0.01], "N47": [-0.61, -2.12, -2.24], "Si125": [-1.8, 2.54, -1.32], "Si192": [3.5, 0.29, -0.6], "O203": [2.21, -2.55, 1.51], "O242": [-3.14, 0.41, 1.98], "H89": [2.15, -1.34, -2.89], "Si140": [-2.75, 0.33, -2.7], "O219": [2.16, 2.34, -2.21], "Si129": [-3.24, 1.91, 1.42], "Si107": [0.08, -3.65, -1.73], "Si158": [2.82, 3.05, -0.84], "N64": [-5.44, 2.44, -1.82], "N67": [-3.87, 4.05, -3.78], "N41": [5.3, 1.77, -4.2], "Si124": [-5.47, 3.19, -3.34], "N62": [4.96, 4.57, -3.74]}}, "change of HSE06's formation energy in a cell of twice the area, eV": 0.08}, {"charge": "0", "formation_energy_eV": {"HSE06": 5.57, "HISS": 6.01, "r²SCAN": 5.72}, "in_HSE06": {"net_spin_moment_mu_B": 0, "atoms": [{"atom": "Si187", "bonds_angstrom": {"O196": 1.63, "O210": 1.634, "O225": 1.682, "Si190": 2.478}, "bond_angles_degrees": [88.1, 92.6, 97.1, 99.2, 129.8, 158.2], "iao_charge": 1.38, "iao_charge_in_the_clean_stack": 1.81}, {"atom": "Si190", "bonds_angstrom": {"O252": 1.613, "O249": 1.634, "N47": 1.756, "Si187": 2.478}, "bond_angles_degrees": [100.7, 102.8, 102.9, 105.3, 109.4, 132.4], "iao_charge": 1.29, "iao_charge_in_the_clean_stack": 1.73}], "distances_across_the_defect_angstrom": {"Si187–Si190": 2.48}, "new_bonds_angstrom": {"Si187–Si190": 2.48}, "largest_move_of_a_host_atom_angstrom": {"within 5 Å": 0.26, "beyond": 0.1}, "localised_orbitals": [{"eV": 4.17, "spin": "both", "filling": 0.0, "share_on_the_near_atoms": 0.85, "largest_shares": {"Si187": 0.4, "Si190": 0.17, "O225": 0.08}}], "included_correction_for_periodic_images_eV": 0.0, "near_atoms_angstrom": {"Si187": [0.71, 1.01, -0.85], "Si190": [-0.85, -0.92, -0.86], "O196": [2.07, 0.17, -1.15], "O249": [-1.29, -1.99, 0.29], "O252": [-2.21, -0.19, -1.31], "O210": [-0.3, 1.77, -1.88], "O225": [1.4, 2.46, -0.34], "O197": [-2.02, 2.15, 0.09], "N47": [-0.48, -1.95, -2.23], "Si125": [-1.67, 2.59, -1.43], "O242": [-3.05, 0.49, 1.92], "O203": [2.24, -2.48, 1.6], "Si192": [3.65, 0.26, -0.67], "Si140": [-2.65, 0.38, -2.75], "Si107": [0.17, -3.49, -1.69], "Si129": [-3.11, 1.97, 1.28], "H89": [2.3, -1.25, -2.91]}}, "change of HSE06's formation energy in a cell of twice the area, eV": -0.01}, {"charge": "−1", "formation_energy_eV": {"HSE06": 8.98, "HISS": 9.99, "r²SCAN": 8.43}, "in_HSE06": {"net_spin_moment_mu_B": 1, "atoms": [{"atom": "Si187", "bonds_angstrom": {"O210": 1.689, "O196": 1.692, "O225": 1.774, "Si190": 2.531}, "bond_angles_degrees": [81.7, 86.2, 91.5, 96.3, 114.0, 167.4], "iao_charge": 1.0, "iao_charge_in_the_clean_stack": 1.81}, {"atom": "Si190", "bonds_angstrom": {"O252": 1.647, "O249": 1.667, "N47": 1.807, "Si187": 2.531}, "bond_angles_degrees": [98.6, 99.8, 101.1, 102.2, 121.8, 127.7], "iao_charge": 1.13, "iao_charge_in_the_clean_stack": 1.73}], "distances_across_the_defect_angstrom": {"Si187–Si190": 2.53}, "new_bonds_angstrom": {"Si187–Si190": 2.53}, "largest_move_of_a_host_atom_angstrom": {"within 5 Å": 0.39, "beyond": 0.12}, "hirshfeld_spins": {"Si187": 0.52, "Si190": 0.18}, "hyperfine_couplings_MHz": [{"atom": "Si187", "isotope": "Si-29", "isotropic": -833.3, "principal_values": [-926.2, -791.7, -781.9]}, {"atom": "Si190", "isotope": "Si-29", "isotropic": -596.2, "principal_values": [-638.9, -577.3, -572.4]}, {"atom": "O225", "isotope": "O-17", "isotropic": -96.7, "principal_values": [-111.8, -89.5, -88.8]}, {"atom": "N47", "isotope": "N-14", "isotropic": 23.4, "principal_values": [22.0, 22.1, 26.2]}], "localised_orbitals": [{"eV": -0.09, "spin": "up", "filling": 1.0, "share_on_the_near_atoms": 0.41, "largest_shares": {"Si187": 0.12, "Si190": 0.09, "N14": 0.07, "O210": 0.06}}, {"eV": 0.4, "spin": "down", "filling": 1.0, "share_on_the_near_atoms": 0.89, "largest_shares": {"Si190": 0.27, "Si187": 0.25, "O210": 0.11, "O196": 0.09}}, {"eV": 2.9, "spin": "up", "filling": 1.0, "share_on_the_near_atoms": 0.92, "largest_shares": {"Si187": 0.44, "Si190": 0.22, "O225": 0.07}}, {"eV": 5.26, "spin": "down", "filling": 0.0, "share_on_the_near_atoms": 0.5, "largest_shares": {"Si187": 0.24, "Si190": 0.11, "O225": 0.04}}], "included_correction_for_periodic_images_eV": 0.17, "near_atoms_angstrom": {"Si187": [0.67, 1.1, -0.48], "Si190": [-0.78, -0.94, -0.85], "O196": [2.04, 0.29, -1.07], "O210": [-0.33, 1.72, -1.68], "O249": [-1.3, -2.05, 0.28], "O252": [-2.21, -0.27, -1.32], "O197": [-2.17, 2.19, 0.11], "O225": [1.41, 2.71, -0.42], "N47": [-0.52, -2.05, -2.26], "Si125": [-1.67, 2.58, -1.39], "Si192": [3.6, 0.33, -0.67], "O203": [2.24, -2.47, 1.56], "O242": [-3.12, 0.49, 1.95], "Si140": [-2.62, 0.36, -2.72], "H89": [2.28, -1.24, -2.79], "Si107": [0.16, -3.54, -1.72], "Si129": [-3.19, 1.98, 1.31]}}, "change of HSE06's formation energy in a cell of twice the area, eV": -0.03, "higher_forms_without_the_electronic_search": {"r²SCAN": [{"eV_higher": 0.2, "net_spin_moment_mu_B": 1, "new_bonds_angstrom": {"Si187–Si190": 2.36}}, {"eV_higher": 0.83, "net_spin_moment_mu_B": 1, "new_bonds_angstrom": {"Si187–Si190": 2.41}}]}}, {"charge": "−2", "formation_energy_eV": {"HSE06": 13.63, "HISS": 15.38, "r²SCAN": 12.48}, "in_HSE06": {"net_spin_moment_mu_B": 0, "atoms": [{"atom": "Si187", "bonds_angstrom": {"O210": 1.741, "O196": 1.783, "O225": 1.832}, "bond_angles_degrees": [82.9, 93.8, 98.3], "iao_charge": 0.67, "iao_charge_in_the_clean_stack": 1.81}, {"atom": "Si190", "bonds_angstrom": {"O252": 1.695, "O249": 1.709, "N47": 1.9}, "bond_angles_degrees": [92.4, 96.5, 97.7], "iao_charge": 0.9, "iao_charge_in_the_clean_stack": 1.73}], "distances_across_the_defect_angstrom": {"Si187–Si190": 2.79}, "largest_move_of_a_host_atom_angstrom": {"within 5 Å": 0.71, "beyond": 0.67}, "localised_orbitals": [{"eV": 1.86, "spin": "both", "filling": 1.0, "share_on_the_near_atoms": 0.92, "largest_shares": {"Si187": 0.3, "Si190": 0.27, "O210": 0.1, "O196": 0.1}}, {"eV": 4.11, "spin": "both", "filling": 1.0, "share_on_the_near_atoms": 0.9, "largest_shares": {"Si187": 0.4, "Si190": 0.26}}], "included_correction_for_periodic_images_eV": 0.69, "near_atoms_angstrom": {"Si190": [-0.71, -0.98, -0.76], "Si187": [0.73, 1.32, -0.15], "O210": [-0.32, 1.73, -1.48], "O196": [2.0, 0.49, -1.07], "O249": [-1.4, -2.12, 0.32], "O252": [-2.18, -0.33, -1.31], "N47": [-0.56, -2.12, -2.27], "O197": [-2.31, 2.23, 0.11], "O225": [1.41, 2.99, -0.48], "Si125": [-1.67, 2.57, -1.34], "Si192": [3.54, 0.41, -0.68], "O203": [2.23, -2.49, 1.55], "Si140": [-2.58, 0.34, -2.68], "H89": [2.27, -1.23, -2.71], "O242": [-3.18, 0.49, 1.97], "Si107": [0.15, -3.58, -1.73], "Si129": [-3.26, 1.98, 1.34]}}, "change of HSE06's formation energy in a cell of twice the area, eV": -0.08, "higher_forms_without_the_electronic_search": {"r²SCAN": [{"eV_higher": 0.23, "net_spin_moment_mu_B": 0, "new_bonds_angstrom": {"Si187–Si190": 2.44}}]}}], "to_add_to_HSE06's_formation_energies_eV": {"with O from amorphous SiO₂ that is in equilibrium with the element Si": -4.29}, "agreement_of_the_functionals": {"formation_energies_of_one_sign": "5 of 5"}, "run_times": ["r²SCAN relaxation in our DFT code (264 atoms): 46 s on 16 vCPUs (AMD EPYC).", "search of the defect's forms with the learned potential PET-MAD, 2 runs (263 atoms): 235 to 294 s each on 16 vCPUs (AMD EPYC).", "r²SCAN single point with a search for lower states in our DFT code (264 atoms): 84 s on 16 vCPUs (AMD EPYC).", "r²SCAN rough single points on the proposed forms in our DFT code, 2 runs (263 atoms): 50 to 71 s each on 16 vCPUs (AMD EPYC, Intel Xeon 6975P-C).", "r²SCAN relaxation in our DFT code, 23 runs (263 to 264 atoms): 10 to 24 s each on one H100.", "relaxations with a learned potential, and not DFT, 10 runs (263 atoms): 5 to 13 s each on one shared H100.", "r²SCAN single point with a search for lower states in our DFT code, 5 runs (263 atoms): 11 to 14 s each on one H100.", "HSE06 relaxation in our DFT code, 2 runs (264 to 528 atoms): 16 to 35 s each on one H200.", "HSE06 single point with a search for lower states in our DFT code, 12 runs (263 to 264 atoms): 28 to 75 s each on one H100.", "HSE06 relaxation in our DFT code, 10 runs (263 to 527 atoms): 15 to 70 s each on one H100.", "HISS single point with a search for lower states in our DFT code, 5 runs (263 atoms): 41 to 45 s each on one H100.", "HISS single point with a search for lower states in our DFT code (264 atoms): 40 s on one H200.", "TASK single point with a search for lower states in our DFT code, 5 runs (263 atoms): 11 to 14 s each on one H100.", "TASK single point with a search for lower states in our DFT code (264 atoms): 91 s on 16 vCPUs (AMD EPYC)."]}